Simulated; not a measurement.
{"formula": "CeSn3", "space_group": "Pm-3m", "property": "optical response and colour of a metal", "method": {"name": "r²SCAN", "program": "dft", "known_error": "In our tests on 21 metals, its reflectance near 633 nm missed the measured one by 4 percentage points in the median, but by 19 to 28 in copper, TiN and AuAl₂, and in an earlier test by 38 in VN."}, "notes": ["The spectrum is that of independent particles, without local fields or spin–orbit coupling. The free electrons' damping isn't calculated, but taken as 0.1 eV. The transitions between bands are smeared by 0.1 eV, and their lifetimes, which would smooth peaks and dips, are left out.", "A reflectance is a flat surface's at normal incidence, and the colour is that of its mirror reflection in daylight. They and ε are means over polarisations. The film is free-standing and has that mean ε, and the sunlight is AM1.5G. The sphere is far smaller than the wavelength, and a value for a range is a mean over photon energy.", "The lowest plasmon is taken as the first energy at which ε₁ rises through zero with an ε₂ under 2, or under 5 if that zero is sharp. The strongest peak of energy loss can lie far higher. Over 8 eV ε₁ often grazes zero, so the plasmon can be many eV wide, and another zero could have counted. Its energy hasn't been tested against measurement.", "The remaining notes are on the crystal's structure and ground state.", "r²SCAN leaves the 4f electron of trivalent Ce at the Fermi level, which can make an insulator a metal. A partly filled 4f shell has several states in r²SCAN, and a calculation can end in one that is up to 0.1 eV per atom above the lowest.", "r²SCAN can give a metal moments that are too large, or that the real one lacks, and can choose the wrong order."], "caution": "Some of these results are doubtful; see the notes after them.", "structure": {"cell": {"a": 4.737}, "sites": [["Ce", "1a", 0, 0, 0], ["Sn", "3c", 0, 0.5, 0.5]], "relaxed_in": "r²SCAN", "starting_structure": "a measured one from the Crystallography Open Database"}, "values": {"unscreened_plasma_energy_of_free_electrons_eV": 6.42, "lowest_plasmon_eV": 13.85, "interband_onset_eV": null, "reflectance_percent": {"450 nm": 65, "550 nm": 70, "633 nm": 70, "650 nm": 70}, "permittivity_at_633_nm": {"ε1": -15, "ε2": 27}, "interband_ε2": {"0.5 eV": 72, "0.75 eV": 45, "1 eV": 43, "1.25 eV": 40, "1.5 eV": 36, "2 eV": 25, "3 eV": 14, "5 eV": 6.3}, "plasmonic_quality_−ε1/ε2_at_633_nm": 0.55, "colour_CIELAB": {"L*": 87, "a*": -1, "b*": 4, "C*": 4}, "sunlight_absorbed_by_an_opaque_piece_percent": 28, "daylight_through_a_10_nm_film_percent": 17, "width_of_hyperbolic_range_eV": null, "absorption_of_a_small_sphere_in_water_um2_per_um3": {"400 to 700 nm": 13, "700 to 1350 nm": 3.2}, "mean_interband_ε2_from_800_to_2500_nm": 44}, "ground_state": {"method": "r²SCAN", "program": "dft", "energy_above_hull_meV_per_atom": 0, "magnetic_order": "ferromagnetic", "kind_of_order_is_decided_in_this_method": false}, "notes_on_the_results": {"notes": ["The free electrons' plasma energy is 6.42 eV (6.6 along a, 6.3 along c and 6.3 along b). With the transitions between bands, the lowest plasmon lies at 13.85 eV, where the mean ε₁ rises through zero and ε₂, with the free electrons' part, is 0.22.", "The mean ε₂ of the transitions between bands is already over 1 at 0.3 eV, the lowest energy that is looked at, so no onset is given. A clear window, in which it stays under 1 just above the plasmon, is looked for only where the plasmon lies under 5 eV.", "The absorption of a small sphere of it in water has no strong, clear peak between 0.5 and 5 eV, but rises to 83 μm² per μm³ by 5 eV. The sphere's plasmon needs ε₁ near −3.5 and a small ε₂.", "These are the figures of the magnetic order that is given, and can change much with that order. The plasma energy and colour can be far off if the moments are false. Correlation, which makes the electrons of a narrow f band heavier, is left out, so the real plasma energies are probably lower. Its magnetic order, with its orbitals, has less symmetry than the structure, and so adds to any difference between polarisations. Domains, or warmth, would average that part out. r²SCAN misplaces the f levels of Ce, so the transitions from or to them are unreliable.", "The order of its spins splits polarisations that the structure makes alike, so its contrast between polarisations and any hyperbolic range may owe something to that order, and aren't given as values.", "The remaining notes are on the crystal's structure and ground state.", "The magnetic order is undecided, since the lowest states are too close to rank with confidence.", "A distortion to a lower symmetry strains the crystal by up to 0.8%, which is averaged out in the structure that is given.", "Spin–orbit coupling takes the ground state's density of states at the Fermi level from 0.76 to 0.31 per eV per atom. So large a change may come from a sharp peak, and is then unreliable."]}, "run_times": {"this_property": ["r²SCAN single point with independent-particle optics (4 atoms, 2,016 k-points, 42 empty bands, spin-polarised): 42 min on 4 vCPUs (AMD EPYC)."]}}